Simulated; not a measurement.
{"formula": "CaPb2Sn3Se6", "space_group": "C2/m", "property": "relaxed structure and formation energy", "method": {"name": "r²SCAN+rVV10", "program": "dft"}, "notes": ["A learned potential took the relaxation's first steps, and DFT finished it. No distortion of lower symmetry was looked for, except any that an order of spins or orbitals brings, so the crystal may be unstable against one.", "The values with spin–orbit coupling rest on a further run, with no atom moved. All the others leave it out. In our tests on four compounds of Pb, formation energies lay 0.12 eV per atom below measured enthalpies on average without the coupling, and 0.03 below with it.", "The hull is built from a list of measured and predicted phases of these elements, in the same method. Most of those were relaxed by a learned potential and then loosely by DFT, which in a few left the potential's cell as it was.", "Without spin–orbit coupling, which lowers free atoms of Tl, Pb, Bi and Po, the cohesive energy is too high.", "A label such as Sn1 counts that element's sites, in the structure's order.", "The formation energy is relative to fcc Ca, fcc Pb, grey Sn and trigonal Se.", "Our list of phases has no other structure of this formula, so none was compared.", "Its two gaps alone don't show whether spin–orbit coupling has inverted the bands.", "Without spin–orbit coupling, the gap in r²SCAN+rVV10 of a compound of Pb, Bi or Po can be far wider than the real one, as it is in PbTe and Bi₂Te₃.", "With spin–orbit coupling a gap in r²SCAN+rVV10 is usually too narrow, unless the bands are inverted, so it needn't be nearer the real one than the gap without."], "caution": "Some of these results are doubtful; see the notes after them.", "values": {"formation_energy_eV_per_atom": -0.809, "energy_above_hull_meV_per_atom": 43, "cohesive_energy_eV_per_atom": 3.73, "band_gap_eV": 0.55, "gap_is_direct": false, "least_direct_gap_eV": 0.6, "density_g_per_cm3": 6.44, "volume_Å3_per_atom": 27.59, "magnetic_order": "none", "formation_energy_with_spin_orbit_eV_per_atom": -0.77, "band_gap_with_spin_orbit_eV": 0.34, "least_direct_gap_with_spin_orbit_eV": 0.36, "dimensions_of_bonding": 3, "is_polar": false, "nearest_neighbours_Å": {"Sn–Se": 2.93, "Ca–Se": 2.96, "Pb–Se": 3.05}, "neighbours": {"Ca": "6 Se (2 at 2.96 and 4 at 2.99 Å) [CaSe₆ octahedron]", "Pb": "6 Se (2 at 3.05, 3 at 3.06 and 1 at 3.08 Å) [PbSe₆ octahedron]", "Sn1": "6 Se (2 at 2.99 and 4 at 3.05 Å) [SnSe₆ octahedron]", "Sn2": "6 Se at 2.93 to 3.14 Å [SnSe₆ octahedron]", "Se1": "3 Sn (2 at 2.96 and 1 at 3.14 Å), 1 Ca at 2.96 Å and 2 Pb at 3.06 Å", "Se2": "3 Sn (1 at 2.99 and 2 at 3.02 Å) and 3 Pb (2 at 3.05 and 1 at 3.06 Å)", "Se3": "3 Sn (1 at 2.93 and 2 at 3.05 Å), 2 Ca at 2.99 Å and 1 Pb at 3.08 Å"}, "lowest_mixture_of_other_formulas": [{"formula": "SnSe", "space_group": "Pnma", "share_of_atoms": 0.5, "formation_energy_eV_per_atom": -0.478, "structure_is_from": "the Materials Project"}, {"formula": "PbSe", "space_group": "Fm-3m", "share_of_atoms": 0.333, "formation_energy_eV_per_atom": -0.669, "structure_is_from": "the Materials Project"}, {"formula": "CaSe", "space_group": "Fm-3m", "share_of_atoms": 0.167, "formation_energy_eV_per_atom": -2.337, "structure_is_from": "the Materials Project"}], "energy_above_that_mixture_meV_per_atom": 43}, "structure": {"cell": {"a": 18.645, "b": 4.264, "c": 8.557, "beta": 103.22}, "sites": [["Ca", "2a", 0, 0, 0], ["Pb", "4i", 0.3334, 0, 0.6679], ["Sn", "2c", 0, 0, 0.5], ["Sn", "4i", 0.3358, 0, 0.165], ["Se", "4i", 0.163, 0, 0.074], ["Se", "4i", 0.1646, 0, 0.5856], ["Se", "4i", 0.497, 0, 0.2432]], "relaxed_in": "r²SCAN+rVV10", "before_relaxation": {"source": "a calculated one from the Alexandria database", "space_group": "C2/m", "cell": {"a": 18.833, "b": 4.311, "c": 8.647, "beta": 103.28}, "sites": [["Ca", "2a", 0, 0, 0], ["Pb", "4i", 0.3337, 0, 0.668], ["Sn", "2c", 0, 0, 0.5], ["Sn", "4i", 0.3356, 0, 0.1652], ["Se", "4i", 0.1632, 0, 0.0744], ["Se", "4i", 0.1648, 0, 0.586], ["Se", "4i", 0.4972, 0, 0.2433]]}}, "notes_on_the_results": {"notes": ["With a gap as narrow as this crystal's, r²SCAN+rVV10 can put the wrong valley lowest, as it does in Ge.", "Through its 6 Se, Ca shares edges with 2 Ca, 4 Pb and 6 Sn, and corners with 6 Sn. Through its 6 Se, Pb shares edges with 2 Ca, 4 Pb and 6 Sn, and corners with 6 Sn. Through its 6 Se, Sn1 shares edges with 2 Ca, 4 Pb and 6 Sn, and corners with 4 Ca and 2 Pb. Through its 6 Se, Sn2 shares edges with 2 Ca, 4 Pb and 6 Sn, and corners with 1 Ca and 5 Pb.", "No moments survive from a start with parallel spins.", "The band gap is indirect, from a point near k = (0.96, 0, −0.07) to Γ. The least direct gap lies at a point near k = (0.12, 0, −0.05). Here k is in the reciprocal axes of the conventional cell."], "on_the_method": {"known_error": "On compounds with a large volume per atom in our tests, it missed measured formation enthalpies by 0.06 eV per atom and volumes by 1.7% on average. Its competing phases and elements may have used any of our builds. Put on one zero, their energies agreed within 0.13 meV per atom in nine of ten, but about one magnetic run in fifty ended in another state."}}, "run_times": {"relaxation_and_ground_state": ["The learned potential PET-MAD, first guess at the structure, which DFT may not use (12 atoms): 18 s on 4 vCPUs (Intel Xeon).", "r²SCAN+rVV10 single point, 2 runs (12 atoms, 36 k-points): 13 s (spin-polarised) and 15 s on 4 vCPUs (Intel Xeon).", "r²SCAN+rVV10 single point (12 atoms, 135 k-points): 10 s on 16 vCPUs (Intel Xeon).", "r²SCAN+rVV10 relaxation (12 atoms, 60 k-points, 5 steps): 29 s on 16 vCPUs (Intel Xeon).", "r²SCAN+rVV10 single point with band energies, 4 runs (12 atoms, 80 k-points): from 5 s (bands at 17 k-points) to 23 s (bands at 147 k-points) on 16 vCPUs, summing to 48 s.", "r²SCAN+rVV10+SOC single point with band energies, 2 runs (12 atoms, 36 k-points): 9 s (bands at 12 k-points) and 21 s (with a search for the band edges over many further k-points) on 16 vCPUs.", "Together these used 34 vCPU-minutes."]}}